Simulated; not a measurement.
{"formula": "Ta3Fe7NiPt", "space_group": "P3m1", "property": "plasma frequency and Fermi velocity", "method": {"name": "r²SCAN", "program": "The DFT code and BoltzTraP2 26.3.1", "known_error": "In our tests on 28 metals, its plasma frequencies missed the measured ones by 13% in the median and were mostly too high, most of all in the magnets Fe and FeSn, at 1.7 and 2.6 times the measured."}, "notes": ["BoltzTraP2 interpolated the bands from 1580 irreducible k-points. The sums over the Fermi surface are at 300 K, without spin–orbit coupling. The plasma frequency is Drude's, unscreened. All electrons are taken to have one mean free path λ, which isn't calculated. Correlations that make electrons heavier are left out.", "These are the figures of the magnetic order that is given, and can change much with that order.", "The remaining notes are on the crystal's structure and ground state.", "r²SCAN puts the magnetic metals Cr, Fe and Co too low in energy beside many of their compounds, so one that has been made can seem unstable, most of all where that element is among its competing phases.", "r²SCAN can give a metal moments that are too large, or that the real one lacks, and can choose the wrong order."], "values": {"plasma_frequency_eV": 1.4, "rms_fermi_velocity_1e5_m_per_s": 0.96, "resistivity_times_mean_free_path_1e-16_ohm_m2": 26.5, "lowest_plasma_frequency_eV": 1.23, "highest_plasma_frequency_eV": 1.48, "resistivity_times_mean_free_path_along_best_axis_1e-16_ohm_m2": 24.0, "resistivity_times_mean_free_path_along_worst_axis_1e-16_ohm_m2": 33.7}, "structure": {"cell": {"a": 4.796, "c": 7.886}, "sites": [["Ta", "1a", 0, 0, 0], ["Ta", "1a", 0, 0, 0.3818], ["Ta", "1b", "1/3", "2/3", 0.5134], ["Fe", "1c", "2/3", "1/3", 0.9451], ["Fe", "3d", 0.4975, 0.5025, 0.1939], ["Fe", "3d", 0.8358, 0.1642, 0.6939], ["Ni", "1c", "2/3", "1/3", 0.4431], ["Pt", "1b", "1/3", "2/3", 0.8826]], "relaxed_in": "r²SCAN", "starting_structure": "a calculated one, made by putting other elements into a structure from the Materials Project or the Crystallography Open Database and relaxing it with the learned potential PET-OMat"}, "ground_state": {"method": "r²SCAN", "program": "dft", "energy_above_hull_meV_per_atom": 55, "magnetic_order": "antiferromagnetic"}, "notes_on_the_results": {"notes": ["The plasma frequency is 1.48 eV in the ab plane and 1.23 along c, with a root mean square of 1.40. On their own k-mesh, these sums have 1.06 states per eV and atom at the Fermi level.", "The resistivity times λ is 24.0 × 10⁻¹⁶ Ω m² in the ab plane and 33.7 along c, with a harmonic mean of 26.5."]}, "run_times": {"this_property": ["r²SCAN single point with band energies, 21 runs (24 atoms, 432 k-points, spin-polarised): from 80 s (bands at 36 k-points) to 3.8 min (bands at 160 k-points) on 16 vCPUs (AMD EPYC), summing to 58 min.", "BoltzTraP2, band interpolation and Boltzmann transport, 5 runs (24 atoms, 30 bands): from 7 s (36 irreducible k-points) to 25 s (1,580 irreducible k-points) on 4 vCPUs (Intel Xeon), summing to 54 s.", "Together these used 16 vCPU-hours."]}}